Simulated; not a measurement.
{"fragment": "CH3", "formula": "CH3", "covered_by": "Cl*, 6 in the cell, or 5.7 a nm²", "face": "δ-Ni₂Si(100)", "about": "Part of a network of reactions for the thermal atomic layer deposition of Ni2Si on itself. The slab was cut from the crystal at rev-vdW-DF2's lattice (a = 5.016, b = 3.715, c = 7.040 Å), and is 6.9 Å thick, with its lowest 44% of atoms held and Ni outermost. In rev-vdW-DF2 it had the lowest surface energy, by only 1 to 3%, of 57 endings of 9 low-index faces that aren't polar, each in its smallest cell, at chemical potentials midway between those of the film's equilibria with its two neighbouring solids. In rev-vdW-DF2's tests of this slab with Cl, CO and an adatom, a finer k-mesh than the energies' moved an energy of adsorption by up to 0.007 eV (0.5%), a wider cell (where the site was the same) by 0.009 eV (0.7%), and more held layers by 0.07 eV (5.0%), where the percentages are of those energies' mean size. The film is taken to be this form of the crystal, though it may grow in another, or be amorphous.", "method": "Plane-wave PAW DFT in our DFT code. rev-vdW-DF2 made the structures and vibrations, from starts that learned potentials proposed, and r²SCAN+rVV10, optB88-vdW and RPBE are single points on those structures. optB88-vdW is close kin to rev-vdW-DF2, so their agreement shows little. RPBE has no dispersion, so it binds large fragments too weakly, to the slab and to each other. A star marks what is adsorbed. Energies are electronic, with no zero-point energy unless they say so. PET-MAD ran with D3 dispersion. The slab is Ni48Si24, with its lowest 32 atoms held, in a cell of 1.05 nm² by 22.5 Å, with a dipole correction. Its k-mesh is 2×2 shifted for structures and 3×3 for energies, which are extrapolated from a Gaussian smearing of 0.2 eV. Each energy had a search for lower electronic states. rev-vdW-DF2's also tested for a magnet, and the other methods have spin only where it found one. In a bond or a structure the slab's atoms are marked (s) and the layer's (l), and z is from the slab's highest atom under the layer alone. Atoms count as bonded within 1.22 times the sum of their covalent radii plus 0.1 Å, and hollows of different stacking aren't told apart. Wavenumbers are with the slab held still, so by the reduced mass the stretch of a bond to one of its atoms is too low, by up to about half where that atom is much the lighter. The layer is held still too, so the stretch of a heavy atom's bond to one of its light atoms can be several times too low. The layer's copies are spectators, and whatever the equation names is added to them. Every structure has that same count, which stay whole on the slab but are arranged anew, and its energy is taken against the layer alone, as its own search arranged it, which needn't be the lowest way. What is added can squeeze the spectators into the rest of a small cell, which can cost more than on a wide face at this coverage. Only a metal atom that is added, bare or in a complex, may bond to spectators, and not if one of its ligands is their like. Any other bond to one counts as another species, and so as another step. Whether such a layer would form, or last at a process's temperature, isn't tested here.", "the_layer_alone_in_rev-vdW-DF2": {"copies_by_their_bonds": {"Cl to 2 Ni": 4, "Cl to 1 Ni and 1 Si": 2}}, "known_errors": ["Against 9 binding energies of H, O and small molecules on Ru, Rh and Ir, derived from measurements, the mean absolute error was 0.33 eV (29% of the mean size) in rev-vdW-DF2, 0.49 (43%) in r²SCAN+rVV10, 0.33 (29%) in optB88-vdW and 0.29 (25%) in RPBE. In rev-vdW-DF2, all of them were too strong. RPBE's error is mostly that of NH₃ and two alkanes, which it binds too weakly or not at all. In rev-vdW-DF2, 7 differences between them of over 0.2 eV (0.61 on average) were 25% off, and 100% had the right sign. So rev-vdW-DF2 missed our pass mark (0.2 eV and 25%, with differences under 50% off and 85% right in sign). Trends between faces are barely tested. No measured case had a halogen, a precursor or a large ligand, or was on Mo or a compound.", "That check is of clean faces. Among spectators only two values were checked, water's binding among O on Ru and CO's barrier to burning among O on Rh (with 0.44 of a layer, against the measured 0.5), and the mean absolute error was 0.18 eV (20% of the mean size) in rev-vdW-DF2, 0.33 (37%) in r²SCAN+rVV10, 0.18 (21%) in optB88-vdW and 0.27 (30%) in RPBE. These are too few for a pass.", "A lower arrangement may exist. A fragment that is no step's reactant has seldom had such a start.", "Of 161 random states and tops on covered faces, a search twice as long from another seed found one lower by over 0.1 eV for 29 (18%), by 1.12 eV at most, and only a higher one for 25. It found one for 1 of the 2 that had none.", "In 14 random cases with no spin in the narrower cells, VASP's r²SCAN+rVV10 gave the saddles' heights over their two ends within 0.008 eV of this program's on average (1.0% of their mean size), and 0.04 eV at worst."], "search": "The learned potential PET-MAD relaxed 64 starts, and then 32 changes to the lowest. Some were set aside, as it bonded to a spectator (10 starts). Another learned potential relaxed the lowest again. DFT relaxed 5 of the proposed structures.", "reaction": "CH3(g) → CH3*", "its_energy_eV": {"covered": {"rev-vdW-DF2": -2.23, "r²SCAN+rVV10": -2.27, "optB88-vdW": -2.16, "RPBE": -1.54, "range": "0.73 eV, 36% of their mean size (0.11 eV without RPBE)", "signs": "agree"}, "clean": {"rev-vdW-DF2": -2.18, "r²SCAN+rVV10": -2.15, "optB88-vdW": -2.11, "RPBE": -1.64}}, "rise_from_the_clean_face_eV": {"rev-vdW-DF2": -0.05, "r²SCAN+rVV10": -0.12, "optB88-vdW": -0.05, "RPBE": 0.1, "range": "0.22 eV, of values near zero (0.07 eV without RPBE)", "signs": "differ, but only by RPBE's"}, "in_rev-vdW-DF2": {"bonded": "C to 1 Ni and 1 Si; H to 1 Ni", "bonded_on_the_clean_face": "C to 1 Ni and 1 Si; H to 1 Ni", "bonds_to_the_slab_Å": {"C1–Si(s)": [1.98], "C1–Ni(s)": [2.14], "H3–Ni(s)": [1.79]}, "own_bonds_Å": {"C1–H2": 1.1, "C1–H3": 1.15, "C1–H4": 1.1}, "bader_charge_e": -0.5, "bader_charges_e": {"C1": -0.66, "H2": 0.08, "H3": 0.01, "H4": 0.08}, "work_function_eV": {"the_layer_alone": 5.86, "with_it": 5.57}, "wavenumbers_cm-1": "169 257 287 458 729 769 1273 1281 1417 2513 2965 3038", "to_the_nearest_spectators_Å": ["H2–Cl(l) 2.85", "H4–Cl(l) 2.85", "C1–Cl(l) 3.61"], "structure_Å": "C1 0.00 0.00 1.16; H2 0.36 -0.94 1.61; H3 0.75 0.79 1.50; H4 -0.95 0.31 1.61; Si(s) -0.42 -0.44 -0.72; Ni(s) 1.14 1.20 -0.19; Cl(l) 2.66 -2.61 1.41; Cl(l) -2.75 2.52 1.41; Cl(l) -2.47 -2.61 1.50"}, "run_times": ["a search for a fragment's layers with the learned potential PET-MAD (86 atoms): 2,637 s on 16 vCPUs (AMD EPYC).", "anneals by molecular dynamics, and relaxations with a learned potential, and not DFT (78 atoms): 63 s on one shared H100.", "relaxations with a learned potential, and not DFT, 2 runs (78 to 82 atoms): 1 s each on one shared H100.", "rev-vdW-DF2 relaxation of a slab in our DFT code, 10 runs (78 to 82 atoms): 54 to 85 s each on 16 vCPUs (AMD EPYC, Intel Xeon).", "rev-vdW-DF2 single point on a slab in our DFT code, with a search for lower electronic states, 3 runs (78 to 82 atoms): 32 to 288 s each on 16 vCPUs (AMD EPYC, Intel Xeon).", "a search for a fragment's poses with the learned potential PET-MAD (76 atoms): 157 s on 16 vCPUs (AMD EPYC).", "a search for a fragment's poses among spectators with the learned potential PET-MAD (82 atoms): 317 s on 16 vCPUs (Intel Xeon).", "r²SCAN+rVV10 single point on a slab in our DFT code, with a search for lower electronic states, 2 runs (78 to 82 atoms): 147 to 183 s each on 16 vCPUs (AMD EPYC).", "optB88-vdW single point on a slab in our DFT code, with a search for lower electronic states, 2 runs (78 to 82 atoms): 41 to 87 s each on 16 vCPUs (AMD EPYC, Intel Xeon).", "RPBE single point on a slab in our DFT code, with a search for lower electronic states, 2 runs (78 to 82 atoms): 54 to 105 s each on 16 vCPUs (AMD EPYC, Intel Xeon).", "rev-vdW-DF2 force constants of an adsorbate by finite differences in our DFT code (82 atoms): 494 s on 16 vCPUs (Intel Xeon)."]}